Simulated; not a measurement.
{"formula": "MgZr5Ru4", "space_group": "P4/mmm", "property": "Bader charges", "method": {"name": "r²SCAN, with Bader's analysis of the density", "program": "our DFT code", "known_error": "In our tests on over 100 crystals, our DFT code's and VASP's mean charges of an element differed by 0.01 e in the median, and by about 0.3 e at most, in perchlorates, where our DFT code's match a calculation with all the electrons."}, "notes": ["Sites are numbered by element in the order of the structure's list, and are given only where an element's atoms differ by 0.05 e or more.", "A Bader charge is not an oxidation state: in a salt it's usually smaller, and in an alloy it also counts how the atoms share the space.", "Our own script averages the atoms' charges, and gives any maximum of the density on a bond between two like atoms of a non-metal or metalloid to those atoms.", "Electrons between the atoms, as in an electride, count as an atom's unless the density has a maximum there."], "caution": "The crystal's structure or ground state is in some doubt; see the notes after the results.", "structure": {"cell": {"a": 3.272, "c": 16.968}, "sites": [["Mg", "1a", 0, 0, 0], ["Zr", "1d", 0.5, 0.5, 0.5], ["Zr", "2h", 0.5, 0.5, 0.1173], ["Zr", "2h", 0.5, 0.5, 0.3082], ["Ru", "2g", 0, 0, 0.2117], ["Ru", "2g", 0, 0, 0.4042]], "relaxed_in": "r²SCAN", "starting_structure": "a calculated one from the Alexandria database"}, "values": {"mean_charges_e": {"Mg": 1.31, "Zr": 1.24, "Ru": -1.67}, "charges_of_unlike_sites_e": {"Zr1": 1.55, "Zr2": 0.77, "Zr3": 1.55, "Ru1": -1.78, "Ru2": -1.57}, "mean_basin_volumes_Å3": {"Mg": 7.3, "Zr": 15.6, "Ru": 22.6}, "electrons_outside_the_atoms_per_formula_unit": 0.82}, "ground_state": {"method": "r²SCAN", "program": "our DFT code", "energy_above_hull_meV_per_atom": 38, "magnetic_order": "antiferromagnetic", "kind_of_order_is_decided_in_this_method": false}, "notes_on_the_results": {"notes": ["The density has maxima away from the nuclei, whose 0.82 electrons per formula unit belong to no atom.", "The basins leave out 3% of the cell, where the density is under 0.001 electrons per bohr³ or belongs to no atom.", "The remaining notes are on the crystal's structure and ground state.", "The magnetic order is undecided, since the lowest states are too close to rank with confidence. Only some starts reach its moments, and DFT often gives such a metal moments that the real one lacks, so this one's may not be real."]}, "run_times": {"this_property": ["Our DFT code, r²SCAN single point with Bader charges (10 atoms, 484 k-points, spin-polarised): 49 s on 16 vCPUs (AMD EPYC)."]}}